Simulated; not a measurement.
{"formula": "Y2Pd3AuSi4", "space_group": "P-4m2", "property": "relaxed structure and formation energy", "method": {"name": "r²SCAN", "program": "dft", "known_error": "On alloys and other crystals with few anions or none in our tests, it missed measured formation enthalpies by 0.05 eV per atom and volumes by 1.5% on average. Its competing phases and elements may have used any of our builds. Put on one zero, their energies agreed within 0.13 meV per atom in nine of ten, but about one magnetic run in fifty ended in another state."}, "notes": ["A learned potential took the relaxation's first steps, and DFT finished it. No distortion of lower symmetry was looked for, except any that an order of spins or orbitals brings, so the crystal may be unstable against one.", "The values with spin–orbit coupling rest on a further run, with no atom moved. All the others leave it out.", "The hull is built from a list of measured and predicted phases of these elements, in the same method. Most of those were relaxed by a learned potential and then loosely by DFT, which in a few left the potential's cell as it was.", "In our tests the cohesive energies of 22 transition metals missed by 0.4 eV per atom on average, and a compound carries its elements' errors in proportion.", "The states at the Fermi level are averaged over about 0.1 eV.", "A label such as Pd1 counts that element's sites, in the structure's order.", "The formation energy is relative to hcp Y (ferromagnetic in r²SCAN, unlike the real metal; the moments lower that metal by about 40 meV per Y atom), fcc Pd (ferromagnetic in r²SCAN, unlike the real metal; the moments lower that metal by about 10 meV per Pd atom), fcc Au and diamond Si."], "structure": {"cell": {"a": 4.173, "c": 9.979}, "sites": [["Y", "2g", 0, 0.5, 0.2542], ["Pd", "1a", 0, 0, 0], ["Pd", "2g", 0, 0.5, 0.6218], ["Au", "1b", 0.5, 0.5, 0], ["Si", "1c", 0.5, 0.5, 0.5], ["Si", "1d", 0, 0, 0.5], ["Si", "2g", 0, 0.5, 0.8602]], "relaxed_in": "r²SCAN", "before_relaxation": {"source": "a guess, made by putting other elements into a known structure and scaling its cell", "space_group": "P-4m2", "cell": {"a": 4.246, "c": 9.82}, "sites": [["Y", "2g", 0, 0.5, 0.2501], ["Pd", "1a", 0, 0, 0], ["Pd", "2g", 0, 0.5, 0.62], ["Au", "1b", 0.5, 0.5, 0], ["Si", "1c", 0.5, 0.5, 0.5], ["Si", "1d", 0, 0, 0.5], ["Si", "2g", 0, 0.5, 0.8702]]}}, "values": {"formation_energy_eV_per_atom": -0.847, "energy_above_hull_meV_per_atom": 45, "cohesive_energy_eV_per_atom": 5.11, "band_gap_eV": 0.0, "states_at_fermi_level_per_eV_per_atom": 0.34, "unenhanced_sommerfeld_coefficient_mJ_per_K2_per_mol_of_atoms": 0.79, "density_g_per_cm3": 7.7, "volume_Å3_per_atom": 17.38, "magnetic_order": "none", "formation_energy_with_spin_orbit_eV_per_atom": -0.854, "band_gap_with_spin_orbit_eV": 0.0, "states_at_fermi_level_with_spin_orbit_per_eV_per_atom": 0.34, "dimensions_of_bonding": 3, "is_polar": false, "nearest_neighbours_Å": {"Pd–Si": 2.38, "Au–Si": 2.51, "Y–Si": 3.16}, "neighbours": {"Y": "8 Si (4 at 3.16 and 4 at 3.22 Å), 6 Pd (4 at 3.20 and 2 at 3.28 Å) and 2 Au at 3.28 Å", "Pd1": "4 Si at 2.51 Å, 4 Au at 2.95 Å and 4 Y at 3.28 Å", "Pd2": "5 Si (1 at 2.38 and 4 at 2.41 Å) and 4 Y at 3.20 Å", "Au": "4 Si at 2.51 Å, 4 Pd at 2.95 Å and 4 Y at 3.28 Å", "Si1 and Si2": "4 Pd at 2.41 Å, 4 Si at 2.95 Å and 4 Y at 3.22 Å", "Si3": "3 Pd (1 at 2.38 and 2 at 2.51 Å), 2 Au at 2.51 Å and 4 Y at 3.16 Å"}, "shortest_distances_of_other_pairs_Å": {"Pd–Pd": 3.82}, "lowest_mixture_of_other_formulas": [{"formula": "YPd2Si2", "space_group": "I4/mmm", "share_of_atoms": 0.5, "formation_energy_eV_per_atom": -0.976, "structure_is_from": "the Materials Project"}, {"formula": "YPdAuSi2", "space_group": "I-4m2", "share_of_atoms": 0.5, "formation_energy_eV_per_atom": -0.805, "structure_is_from": "OQMD"}], "energy_above_that_mixture_meV_per_atom": 43}, "notes_on_the_results": {"notes": ["The crystal lies 45 meV per atom above another structure of this formula, one built by analogy with a form of Eu₂Pd₃AuSi₄, in space group P-4m2 too but with its atoms arranged differently. That structure has a formation energy of −0.892 eV per atom and 17.3 Å³ per atom, and is listed with 10 atoms in its primitive cell. On its own mesh of k-points, that structure's gap is zero in r²SCAN.", "No lower state came from starting with parallel spins."]}, "run_times": {"relaxation_and_ground_state": ["The learned potential PET-MAD, first guess at the structure, which DFT may not use (10 atoms): 10 s on 4 vCPUs (AMD EPYC).", "r²SCAN single point, 5 runs (10 atoms): from 14 s (196 k-points, light settings) to 34 s (64 k-points, spin-polarised) on 4 vCPUs (Intel Xeon), summing to 1.9 min.", "r²SCAN relaxation (10 atoms, 256 k-points, 5 steps): 30 s on 16 vCPUs (Intel Xeon).", "r²SCAN single point with band energies (10 atoms, 256 k-points, bands at 126 k-points): 19 s on 16 vCPUs (Intel Xeon).", "r²SCAN single point with density of states (10 atoms, 147 k-points, 1,176-point k-mesh for the density of states): 49 s on 4 vCPUs (Intel Xeon).", "r²SCAN+SOC single point with density of states (10 atoms, 147 k-points, 1,176-point k-mesh for the density of states): 22 s on 16 vCPUs (AMD EPYC).", "Together these used 30 vCPU-minutes."]}}